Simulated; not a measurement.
{"material": "amorphous Ta₅₀Ti₅₀ oxide", "family": "optical oxide films and glasses", "design": {"base": "Ta", "second": "Ti", "second_percent": 50, "third": null, "third_percent": 0, "fourth": null, "fourth_percent": 0}, "nominal_atomic_percent": {"O": 69.23, "Ta": 15.38, "Ti": 15.38}, "method": "One cell of this glass, which learned potentials quenched from the melt and DFT then relaxed. One cell's values scatter about the glass's. Springs kept the hot anions from pairing. So fast a quench leaves more disorder than a real glass has, and the composition may really crystallise or unmix. VASP then calculated the cells in r²SCAN+rVV10 at one k-point, without spin. A cell counts as relaxed if no force is over 0.15 eV/Å. A learned potential proposes how the ions follow a strain or a field, and directions in which it slides are pinned. That can leave one cell's modulus a fifth too high. The moduli are Voigt's averages, an upper bound. Neighbours are counted within 1.32 times the cation's usual distance to its three nearest anions, and their means are over the cations. The mean bond length averages each kind of bond's median. The formation energy is from the elements' crystals and molecules, whose runs had their own cutoff and k-meshes, with no correction. The electrons' responses are plain r²SCAN's. The spectrum is of independent electrons on a finer mesh, with the empty bands raised by HSE06's shift. Tauc's line is fitted where α is 30,000 to 200,000 per cm, and no gap is given where it ends well below the cells' lowest transitions. The index is at 633 nm, from ε∞ in a finite field, with that spectrum's dispersion.", "check_against_measurements": {"summary": "Against measurements on dense films and bulk glasses of oxides and oxynitrides, this method's mean error, and its root-mean-square error in a change, were: density 1% low and 5% (45 cases); Young's modulus 18% low and 21% (29 cases); index 1% high and 3% (34 cases); dielectric constant κ 3% low and 37% (76 cases); Tauc gap 13% low and 23% (31 cases, and 1 with no value). Over amorphous materials of all sorts, they were 1% high and 2% for 50 bond lengths, and 1% high and 13% for 53 coordination numbers. No formation energy or thermal conductivity was compared.", "properties": {"density": {"bar": "met", "least_change_taken_as_resolved": "12%"}, "Young's modulus": {"bar": "missed, with an error in a change of 21% (23% among films), against a bar of 11% and 64% for predicting no change", "least_change_taken_as_resolved": "26%"}, "refractive index": {"bar": "missed, with an error in a change of 4.1% among films, against a bar of 3.5% and 19% for predicting no change", "least_change_taken_as_resolved": "7%"}, "dielectric constant κ": {"bar": "missed, with an error in a change of 37% (45% among films), against a bar of 15% and 90% for predicting no change", "least_change_taken_as_resolved": "57%"}, "Tauc gap": {"bar": "missed, with an error in a change of 23%, against a bar of 9% and 39% for predicting no change", "least_change_taken_as_resolved": "26%"}, "mean bond length": {"bar": "missed, with an error in a change of 2.7% among films, against a bar of 2% and 22% for predicting no change", "least_change_taken_as_resolved": "4%"}, "mean coordination number": {"bar": "missed, with an error in a change of 13% (15% among films), against a bar of 10% and 69% for predicting no change", "least_change_taken_as_resolved": "17%"}}}, "atoms_in_the_cell": {"O": 72, "Ta": 16, "Ti": 16}, "density_g_per_cm3": 6.12, "mean_coordination": 5.562, "mean_bond_length_angstrom": 1.937, "formation_energy_ev_per_atom": -3.148, "failures": ["It gave no elastic constants. They came out unstable, which this method's noise can cause."], "structure_from_the_learned_potential": {"cubic_cell_side_angstrom": 10.962, "positions_angstrom": {"O": [[0.08, 9.916, 0.889], [4.234, 1.64, 1.546], [2.797, 2.296, 6.791], [5.019, 3.693, 10.696], [7.44, 7.664, 2.606], [4.712, 0.129, 6.703], [2.113, 9.866, 6.109], [2.438, 4.996, 7.708], [6.761, 5.594, 0.996], [2.713, 10.027, 1.578], [3.977, 6.089, 5.755], [10.276, 7.907, 2.536], [1.546, 8.911, 4.023], [8.11, 3.926, 4.076], [8.637, 9.952, 2.96], [9.544, 9.08, 9.387], [7.302, 8.2, 5.287], [7.583, 3.197, 0.885], [0.287, 4.826, 0.383], [10.593, 2.671, 9.791], [0.577, 5.456, 3.055], [5.142, 2.201, 8.267], [1.23, 1.11, 5.289], [3.541, 0.541, 4.152], [9.093, 6.308, 4.87], [1.47, 9.717, 9.46], [3.163, 0.964, 9.064], [3.036, 4.463, 3.837], [5.2, 3.449, 5.658], [8.731, 10.954, 0.309], [5.802, 6.047, 3.894], [2.325, 3.78, 1.473], [8.73, 7.199, 7.685], [4.25, 10.128, 10.363], [1.313, 6.739, 5.677], [10.624, 10.284, 7.061], [8.338, 1.333, 2.602], [5.292, 9.385, 8.259], [3.062, 7.788, 7.309], [5.443, 3.768, 2.716], [7.698, 10.021, 7.581], [10.327, 4.744, 8.069], [10.631, 1.96, 1.348], [4.569, 8.838, 5.288], [4.432, 7.053, 9.519], [7.125, 8.684, 10.048], [7.252, 4.845, 6.657], [4.099, 5.602, 1.535], [9.876, 2.313, 6.884], [0.449, 7.253, 8.026], [7.684, 3.435, 9.015], [9.221, 5.323, 2.27], [10.413, 2.975, 3.73], [5.954, 7.249, 7.104], [0.245, 10.702, 3.152], [0.19, 4.335, 5.65], [9.723, 0.659, 5.091], [6.394, 0.459, 9.732], [7.34, 1.917, 6.626], [1.437, 7.234, 1.411], [9.988, 8.911, 5.035], [7.199, 5.93, 9.55], [9.499, 6.867, 10.817], [5.133, 8.086, 0.995], [8.956, 0.912, 8.622], [3.203, 7.135, 3.53], [1.813, 1.267, 0.299], [4.844, 4.558, 8.091], [6.272, 1.652, 3.78], [7.116, 10.642, 5.339], [2.246, 3.34, 9.762], [5.682, 10.273, 2.655]], "Ta": [[4.271, 6.425, 7.708], [7.232, 2.962, 2.827], [5.974, 9.304, 6.398], [8.021, 10.552, 9.609], [0.363, 10.214, 5.064], [9.885, 0.332, 1.816], [2.751, 7.888, 5.326], [5.907, 6.75, 2.116], [6.794, 4.257, 10.519], [10.501, 6.281, 1.336], [2.455, 5.762, 2.518], [0.906, 2.999, 0.193], [0.133, 9.018, 8.386], [3.395, 3.142, 8.316], [7.787, 6.585, 6.234], [8.617, 0.565, 6.671]], "Ti": [[4.155, 3.499, 1.39], [2.491, 10.803, 10.538], [9.523, 3.206, 8.485], [1.109, 9.071, 2.094], [5.202, 8.537, 10.2], [9.963, 4.76, 3.928], [0.797, 5.553, 7.072], [3.077, 0.586, 5.873], [8.323, 7.301, 9.521], [7.106, 0.043, 3.52], [6.271, 3.318, 7.093], [4.062, 0.109, 2.468], [4.844, 0.272, 8.688], [8.875, 8.236, 3.672], [10.931, 2.454, 5.338], [4.643, 4.793, 4.573]]}}, "structure_relaxed_by_dft": {"cubic_cell_side_angstrom": 10.931, "positions_angstrom": {"O": [[0.131, 9.935, 0.857], [4.253, 1.621, 1.538], [2.785, 2.286, 6.78], [4.961, 3.667, 10.64], [7.429, 7.634, 2.576], [4.708, 0.134, 6.696], [2.097, 9.838, 6.121], [2.437, 4.986, 7.69], [6.709, 5.574, 0.979], [2.727, 9.981, 1.585], [3.972, 6.094, 5.741], [10.25, 7.903, 2.51], [1.567, 8.884, 4.012], [8.094, 3.899, 4.102], [8.617, 9.931, 2.969], [9.535, 9.076, 9.343], [7.285, 8.211, 5.247], [7.539, 3.176, 0.867], [0.298, 4.826, 0.383], [10.565, 2.646, 9.755], [0.557, 5.453, 3.05], [5.132, 2.186, 8.244], [1.247, 1.099, 5.246], [3.552, 0.517, 4.148], [9.054, 6.31, 4.813], [1.486, 9.682, 9.421], [3.146, 0.971, 9.057], [2.997, 4.465, 3.857], [5.167, 3.433, 5.641], [8.692, 10.891, 0.329], [5.852, 6.025, 3.943], [2.32, 3.765, 1.495], [8.712, 7.188, 7.62], [4.226, 10.096, 10.357], [1.299, 6.719, 5.661], [10.579, 10.289, 7.03], [8.303, 1.344, 2.593], [5.26, 9.355, 8.251], [3.035, 7.774, 7.301], [5.407, 3.772, 2.733], [7.678, 9.982, 7.558], [10.282, 4.719, 8.048], [10.587, 1.957, 1.356], [4.547, 8.824, 5.27], [4.422, 7.023, 9.505], [7.107, 8.647, 9.998], [7.224, 4.838, 6.645], [4.091, 5.569, 1.537], [9.886, 2.284, 6.854], [0.441, 7.219, 8.02], [7.648, 3.416, 8.968], [9.173, 5.288, 2.252], [10.393, 2.965, 3.711], [5.94, 7.254, 7.073], [0.258, 10.654, 3.134], [0.17, 4.336, 5.632], [9.701, 0.652, 5.041], [6.371, 0.449, 9.729], [7.349, 1.942, 6.601], [1.439, 7.215, 1.399], [9.976, 8.854, 5.027], [7.174, 5.91, 9.511], [9.472, 6.862, 10.768], [5.116, 8.063, 1.014], [8.922, 0.916, 8.595], [3.23, 7.104, 3.507], [1.826, 1.279, 0.34], [4.844, 4.545, 8.08], [6.232, 1.659, 3.764], [7.099, 10.646, 5.335], [2.23, 3.342, 9.754], [5.683, 10.223, 2.639]], "Ta": [[4.246, 6.41, 7.691], [7.211, 2.972, 2.819], [5.954, 9.296, 6.394], [8.005, 10.509, 9.582], [0.364, 10.177, 5.049], [9.848, 0.317, 1.821], [2.76, 7.857, 5.306], [5.876, 6.718, 2.135], [6.748, 4.233, 10.469], [10.456, 6.272, 1.332], [2.434, 5.742, 2.494], [0.891, 2.989, 0.209], [0.153, 9.001, 8.339], [3.387, 3.135, 8.311], [7.734, 6.572, 6.182], [8.607, 0.558, 6.633]], "Ti": [[4.142, 3.469, 1.383], [2.471, 10.774, 10.531], [9.489, 3.174, 8.449], [1.115, 9.047, 2.085], [5.187, 8.508, 10.186], [9.929, 4.751, 3.924], [0.786, 5.552, 7.06], [3.069, 0.589, 5.866], [8.304, 7.269, 9.456], [7.079, 0.057, 3.512], [6.255, 3.309, 7.075], [4.066, 0.094, 2.464], [4.831, 0.277, 8.683], [8.84, 8.203, 3.669], [0.004, 2.457, 5.31], [4.629, 4.773, 4.551]]}}, "run_times": ["melt and quench on the learned potential PET-MAD-S 1.6 (with VASP's single points, to correct its pressure), 6 runs (104 atoms): 6,145 to 13,523 s each on 4 vCPUs (AMD EPYC, Intel Xeon).", "r²SCAN+rVV10 relaxation in VASP, 6 runs (104 atoms): 389 to 1,307 s each on 16 vCPUs (AMD EPYC, Intel Xeon).", "r²SCAN response to a field in VASP, 4 runs (104 atoms): 1,064 to 2,520 s each on 16 vCPUs (AMD EPYC).", "r²SCAN+rVV10 force constants in VASP, 4 runs (104 atoms): 626 to 996 s each on 16 vCPUs (AMD EPYC).", "r²SCAN+rVV10 elastic constants in VASP, 5 runs (104 atoms): 950 to 1,545 s each on 16 vCPUs (AMD EPYC).", "HSE06 levels in VASP, 4 runs (104 atoms): 251 to 397 s each on 16 vCPUs (AMD EPYC).", "r²SCAN optical spectrum in VASP, 4 runs (104 atoms): 522 to 839 s each on 16 vCPUs (AMD EPYC, Intel Xeon).", "r²SCAN+rVV10 elastic constants in VASP, with no result: 1,090 s on 16 vCPUs (AMD EPYC)."]}